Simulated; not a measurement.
{"formula": "GeV3O9", "space_group": "Cc", "property": "band gap", "method": {"name": "HSE06, without phonons or spin–orbit coupling", "program": "dft", "known_error": "In our tests on seven magnetic oxides of Ti or V, HSE06's gap was 0.9 to 2.2 eV wider than the measured one."}, "notes": ["The least direct gap is taken within one spin.", "HSE06 can hold up moments and open a false gap in a compound that is really a metal, as many with one d electron or a mixed valence are.", "Coordinates of k are in the reciprocal axes of the conventional cell.", "The remaining notes are on the crystal's structure and ground state.", "r²SCAN+U can choose the wrong magnetic order, or give one to a crystal that really has none.", "A U can give moments to a compound with one d electron that really has none, as it does the metal SrVO₃, and VO₂, whose ions really pair."], "caution": "The crystal's structure or ground state is in some doubt; see the notes after the results.", "structure": {"cell": {"a": 13.851, "b": 6.866, "c": 9.884, "beta": 126.35}, "sites": [["Ge", "4a", 0, 0.2456, 0], ["V", "4a", 0.1199, 0.4023, 0.8116], ["V", "4a", 0.2525, 0.0196, 0.7529], ["V", "4a", 0.3738, 0.3994, 0.6811], ["O", "4a", 0.0108, 0.3586, 0.8379], ["O", "4a", 0.0848, 0.4554, 0.1475], ["O", "4a", 0.144, 0.1157, 0.0877], ["O", "4a", 0.188, 0.1707, 0.8139], ["O", "4a", 0.2508, 0.499, 0.504], ["O", "4a", 0.3257, 0.1645, 0.6955], ["O", "4a", 0.3542, 0.1287, 0.4131], ["O", "4a", 0.4156, 0.4678, 0.3511], ["O", "4a", 0.4866, 0.3719, 0.661]], "relaxed_in": "r²SCAN+U (U = 1 eV on V)", "starting_structure": "a calculated one from the Alexandria database"}, "values": {"band_gap_eV": 1.86, "gap_type": "indirect", "valence_top_at": "zone-boundary point k = (0.5, 0.5, 0)", "conduction_bottom_at": "zone-boundary point k = (1, 0, 0)", "least_direct_gap_eV": 1.98, "least_direct_gap_at": "zone-boundary point k = (1, 0, 0)", "sizes_of_the_largest_moments_within_atomic_spheres_μB": {"V": 0.63}}, "ground_state": {"method": "r²SCAN+U", "program": "dft", "energy_above_hull_meV_per_atom": 54, "band_gap_eV": 0.79, "magnetic_order": "ferromagnetic", "kind_of_order_is_decided_in_this_method": false}, "notes_on_the_results": {"notes": ["Both edges belong to the majority spin.", "The remaining notes are on the crystal's structure and ground state.", "The magnetic order is undecided, since the lowest states are too close to rank with confidence."]}, "run_times": {"this_property": ["HSE06 single point with band energies (26 atoms, 3×3×3 k-mesh, bands at 3 k-points, spin-polarised): 92 s on 16 vCPUs (AMD EPYC)."]}}